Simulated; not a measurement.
{"formula": "Cu4FeGe2S7", "space_group": "C2", "property": "band gap and magnetic moments under pressure", "method": {"name": "r²SCAN, from cells of slightly less and more volume with the shape and atoms relaxed, at 0 K", "program": "dft", "known_error": "In our tests of r²SCAN on nine mostly stiff crystals without moments, the gap's dE/d ln V was on average 1.0 eV from the measured one and its dE/dP 7 meV per GPa, though a soft crystal's error per GPa can be many times that, and those tests say nothing of a magnet's slopes."}, "notes": ["The remaining notes are on the crystal's structure and ground state.", "r²SCAN can choose the wrong magnetic order, or give one to a crystal that really has none."], "caution": "Some of these results are doubtful; see the notes after them.", "structure": {"cell": {"a": 11.708, "b": 5.315, "c": 8.343, "beta": 98.55}, "sites": [["Cu", "4c", 0.1422, 0, 0.4335], ["Cu", "4c", 0.2118, 0.5029, 0.1429], ["Fe", "2a", 0, 0.0105, 0], ["Ge", "4c", 0.0754, 0.5195, 0.7167], ["S", "2b", 0, 0.2617, 0.5], ["S", "4c", 0.0705, 0.7556, 0.2168], ["S", "4c", 0.1445, 0.2593, 0.9229], ["S", "4c", 0.2171, 0.7508, 0.6444]], "relaxed_in": "r²SCAN", "starting_structure": "a calculated one from the Open Quantum Materials Database"}, "values": {"gap_slope_with_pressure_meV_per_GPa": -1.6, "gap_slope_with_log_volume_eV": 0.14, "least_direct_gap_slope_with_log_volume_eV": 0.2, "log_moment_slope_with_log_volume": 0.14, "hydrostatic_bulk_modulus_GPa": 82.6}, "ground_state": {"method": "r²SCAN", "program": "dft", "energy_above_hull_meV_per_atom": 0, "band_gap_eV": 0.83, "magnetic_order": "antiferromagnetic"}, "notes_on_the_results": {"notes": ["With 2% less and more volume (steps of 0.02 in ln V), and the shape and atoms relaxed, in the same magnetic order, the pressure changes by +1.73 and −1.57 GPa, which is a bulk modulus of 82.6 GPa. Each 1% of volume changes a by 0.35%, b by 0.32% and c by 0.33%, and the angles too.", "The r²SCAN gap changes by −4 meV when squeezed and by +1 meV when stretched, so dE/d ln V is 0.14 eV and dE/dP is −1.6 meV per GPa. The two sides differ, so that slope is rough.", "The least direct gap changes by −5 meV when squeezed and by +3 meV when stretched, so its dE/d ln V is 0.20 eV and its dE/dP is −2.4 meV per GPa.", "The integral of the spin density's size, which is 0.28 μB per atom, changes by −0.30% when squeezed and by +0.28% when stretched, so d ln m/d ln V is 0.14.", "A slope of under 1 eV in the volume is within the method's error, so even its sign is unsure.", "The remaining notes are on the crystal's structure and ground state.", "Without a U, the gap in r²SCAN of a compound with moments on an open d shell can be several times too narrow."]}, "run_times": {"this_property": ["r²SCAN relaxation in a fixed cell, 9 runs (28 atoms, 90 k-points, spin-polarised): from 90 s (1 step) to 3.5 min (5 steps) on 16 vCPUs (AMD EPYC), summing to 23 min.", "r²SCAN single point with band energies, 3 runs (28 atoms, 90 k-points, bands at 39 k-points, spin-polarised): 78 s to 1.7 min each on 16 vCPUs (AMD EPYC), summing to 4.7 min.", "Together these used 7.5 vCPU-hours."]}}